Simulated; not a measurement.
{"material": "amorphous SiO₂/largely crystalline HfO₂ with an oxide layer of Tl, at 10.9×10¹⁴ cations/cm²", "family": "thinner and thicker dipole layers between amorphous silica and largely crystalline hafnia", "design": {"dopant": "Tl", "codopant": null, "share": 50, "cations": 12}, "added_cations_1e14_per_cm2": {"Tl": 10.88}, "method": "Learned potentials made this structure. NEP89 quenched the two films, and PET-MAD relaxed them, and then, with every mass set to 25 u, melted the middle of the stack at 5000 K, held it at 3200 K for 4.5 ps, cooled it to 1400 K in 9 ps and then to 100 K, and relaxed it. r²SCAN at 500 eV (PAW, Γ point, dipole correction) then relaxed it for up to 12 steps, towards 0.12 eV/Å. Atoms tagged 0 stayed where the potentials put them, and those tagged 2 moved as one body. The undoped stacks' and crystalline oxides' values were calculated beforehand in the DFT code, with the same PAW files. A threshold shift is the vacuum step of a blank, which is the same stack with a layer of HfO₂, less this stack's. The blank's layer has as many cations as this one. What HSE06 adds to the blank is taken from a blank with eight. No cell was tested for whether bonds still join the silica to the hafnia.", "check_against_measurements": "At this dose the method failed its check. With La, Al and Y, mean shifts from the blank were 0.37 V off, where predicting no shift gives 0.29, though the three came out in the measured order. From the stack with no layer, which wasn't the check's zero, they were 0.20 V off. The measured values were interpolated or scaled from other doses, and the other elements and quantities are unchecked at this one. No measured shift was compared for Tl.", "limits": "There is no silicon channel, gate metal or fixed charge, and the layer was put at the interface by hand. The potentials have no explicit long-range electrostatics. PET-MAD's energies favour large dipoles more than r²SCAN's do, so it probably exaggerates differences between layers. The slab's free faces can set its gap. The melt's height is fixed by an assumed volume for each oxide, which the added thickness mostly repeats.", "note": "This is one small glass. Its step scatters from glass to glass by 0.6 to 1.2 V, depending on the layer, so only the mean of many is a prediction. A state's shares are as the DFT code divides it among the atoms, and another division would give other shares.", "zero_of_the_shifts": "The blank only adds HfO₂ to HfO₂, which should shift nothing, yet its vacuum step lies 0.41 ± 0.05 V from that of the stack with no layer, for an unknown cause. So the zero of these shifts is unsure by about that much, and those from the blank were mostly more negative than the measured ones.", "threshold_shift_of_all_cells_V": {"mean": -1.462, "standard_error": 0.076, "cells": 119, "mean_from_the_stack_with_no_layer": -1.042}, "r2SCAN": {"vacuum_step_hafnia_less_silica_eV": 0.881, "slab_gap_eV": 2.194, "highest_filled_state_shares": {"O": 0.52, "Si": 0.0, "Hf": 0.02, "Tl": 0.46}, "lowest_empty_state_shares": {"O": 0.24, "Si": 0.01, "Hf": 0.01, "Tl": 0.73}, "threshold_shift_V": -1.993, "largest_force_left_eV_per_angstrom": 0.106, "dopants": {"Tl": {"effective_coordination_number": 2.44, "oxygen_bond_angstrom": 2.465, "share_of_its_oxygens_on_Si": 0.44, "share_of_its_oxygens_on_Hf": 0.56}}, "Si_O_Si_bridges": 46, "oxygens_on_one_Si": 4, "O_O_bonds": 0}, "structure_from_the_learned_potentials": {"cell_angstrom": [10.5, 10.5, 31.0], "elements": "O O O Si O Si Si Si O O O O O O Si O Si Si O O O O O O Si O Si O O Si Si Si O Si O O O Si Si O O O O O O O O Si O O O Si O Si O O O O O O Si O Si O Si O Si O Si O Si O O O O O O O Hf O O O O O O Hf Hf Hf O Hf O Hf O O Hf O O O O O O O O O O Hf O O Hf O O O O Hf O Hf Hf O O O O Hf O Hf O O Hf O O O Hf Hf O O Hf Hf Hf Hf O Hf Hf O O Hf Tl O Tl Tl Tl O O O Tl Tl O O Tl Tl Tl Tl Tl Tl", "tags": "101000111111111001111000110001010101111100111011101011100000001001110000112112112122122211111222121211211222112211112222212112211111212222212221111111111111111111", "positions_angstrom": [[7.152, 8.5, 12.079], [4.009, 0.845, 6.041], [1.284, 9.484, 12.012], [4.506, 9.771, 6.156], [3.148, 3.468, 6.509], [2.521, 4.906, 7.105], [4.232, 4.692, 9.689], [9.165, 2.971, 9.517], [5.713, 10.435, 12.845], [9.431, 4.619, 12.302], [9.804, 2.083, 12.553], [9.052, 8.502, 10.294], [1.414, 3.974, 12.543], [9.343, 7.165, 12.513], [4.746, 1.256, 12.782], [4.399, 2.02, 8.401], [7.486, 9.611, 6.348], [3.954, 1.914, 9.995], [3.235, 0.561, 12.816], [2.831, 0.746, 10.275], [7.977, 0.426, 11.64], [7.993, 0.663, 6.206], [10.472, 0.589, 6.591], [8.596, 8.468, 5.933], [6.655, 9.973, 11.599], [5.828, 4.717, 9.192], [9.773, 7.464, 6.489], [3.448, 8.718, 5.445], [9.188, 4.302, 8.619], [2.711, 10.236, 11.544], [3.411, 1.947, 7.104], [9.375, 5.79, 13.45], [0.634, 7.739, 5.6], [0.004, 3.458, 11.934], [2.069, 1.305, 7.762], [3.356, 8.752, 11.193], [1.99, 6.676, 12.35], [8.288, 7.581, 11.374], [1.753, 5.395, 13.373], [8.041, 2.85, 10.673], [2.666, 6.396, 6.397], [0.243, 10.16, 8.986], [7.445, 6.327, 10.744], [3.479, 3.433, 10.344], [0.359, 5.776, 14.157], [9.349, 5.873, 6.416], [5.958, 9.822, 10.13], [1.915, 7.982, 11.449], [1.071, 7.752, 10.109], [8.902, 1.745, 8.485], [5.04, 1.72, 11.209], [9.834, 4.478, 7.13], [4.602, 5.849, 10.839], [8.177, 2.004, 12.068], [0.089, 3.094, 10.349], [1.863, 9.152, 7.285], [10.144, 7.732, 8.066], [6.03, 9.548, 5.575], [9.42, 3.087, 6.325], [0.948, 4.583, 7.279], [9.185, 1.55, 6.884], [3.348, 5.159, 8.462], [6.032, 6.148, 9.986], [7.209, 9.273, 7.91], [2.166, 7.961, 6.171], [4.694, 2.331, 13.951], [10.384, 8.6, 9.373], [8.156, 5.752, 14.445], [1.078, 0.036, 7.646], [4.611, 9.432, 7.754], [5.838, 8.989, 8.708], [5.655, 7.423, 9.097], [8.582, 2.552, 19.834], [8.574, 6.082, 19.862], [1.663, 4.316, 25.503], [9.772, 4.431, 18.031], [8.323, 7.819, 21.644], [4.102, 0.807, 25.552], [9.782, 0.854, 20.1], [3.351, 9.702, 19.793], [1.698, 2.57, 23.546], [8.306, 0.789, 21.61], [1.662, 0.816, 25.499], [6.914, 7.811, 25.503], [3.08, 0.822, 21.755], [5.539, 4.31, 24.029], [0.291, 4.313, 24.027], [8.207, 6.059, 25.127], [5.794, 4.301, 21.925], [7.238, 2.552, 21.396], [3.07, 7.803, 21.482], [1.948, 6.048, 21.397], [5.79, 7.814, 21.806], [4.104, 4.309, 25.553], [5.539, 0.808, 24.03], [9.352, 0.812, 25.555], [4.593, 7.79, 17.992], [1.7, 9.561, 23.545], [0.554, 0.814, 21.846], [9.355, 4.311, 25.553], [3.352, 2.559, 19.877], [0.57, 7.809, 21.87], [9.67, 2.564, 23.737], [5.83, 5.966, 19.91], [8.303, 4.312, 21.614], [8.206, 9.559, 25.128], [9.676, 9.564, 23.739], [4.422, 2.559, 23.74], [7.198, 9.546, 21.393], [3.355, 5.916, 19.784], [6.949, 6.062, 23.544], [9.674, 6.062, 23.734], [9.871, 0.667, 18.029], [4.531, 4.262, 20.359], [9.871, 7.83, 18.033], [9.776, 4.266, 20.109], [8.204, 2.561, 25.13], [4.424, 9.558, 23.737], [6.95, 9.556, 23.546], [6.914, 4.313, 25.5], [1.664, 7.81, 25.497], [4.519, 0.858, 20.358], [1.7, 6.058, 23.541], [9.795, 7.806, 20.15], [0.553, 4.308, 21.848], [4.424, 6.059, 23.737], [0.288, 0.815, 24.03], [5.794, 0.807, 21.918], [0.618, 9.546, 19.922], [5.815, 2.56, 19.94], [1.959, 9.565, 21.41], [1.902, 2.561, 21.415], [9.356, 7.809, 25.549], [5.822, 9.649, 19.88], [0.291, 7.81, 24.025], [5.542, 7.808, 24.03], [2.955, 6.058, 25.125], [2.954, 2.561, 25.128], [4.104, 7.808, 25.554], [7.201, 6.072, 21.413], [2.955, 9.558, 25.127], [6.948, 2.56, 23.547], [6.911, 0.81, 25.5], [4.561, 7.798, 20.05], [4.238, 5.707, 17.249], [2.997, 5.105, 14.299], [6.76, 2.515, 15.485], [7.92, 5.896, 17.585], [2.759, 2.911, 15.372], [0.602, 6.067, 19.917], [3.08, 4.3, 21.747], [0.586, 2.565, 19.906], [6.611, 7.502, 14.965], [8.235, 9.539, 17.465], [7.222, 2.475, 13.212], [8.564, 9.538, 19.819], [1.181, 9.587, 17.569], [4.664, 9.903, 17.287], [0.962, 6.06, 17.448], [10.084, 10.225, 13.817], [9.946, 2.566, 16.662], [5.404, 4.753, 13.273]]}, "structure_after_r2SCAN": {"cell_angstrom": [10.5, 10.5, 31.0], "elements": "O O O Si O Si Si Si O O O O O O Si O Si Si O O O O O O Si O Si O O Si Si Si O Si O O O Si Si O O O O O O O O Si O O O Si O Si O O O O O O Si O Si O Si O Si O Si O Si O O O O O O O Hf O O O O O O Hf Hf Hf O Hf O Hf O O Hf O O O O O O O O O O Hf O O Hf O O O O Hf O Hf Hf O O O O Hf O Hf O O Hf O O O Hf Hf O O Hf Hf Hf Hf O Hf Hf O O Hf Tl O Tl Tl Tl O O O Tl Tl O O Tl Tl Tl Tl Tl Tl", "tags": "101000111111111001111000110001010101111100111011101011100000001001110000112112112122122211111222121211211222112211112222212112211111212222212221111111111111111111", "positions_angstrom": [[7.171, 8.492, 12.059], [4.009, 0.845, 6.041], [1.305, 9.458, 12.014], [4.506, 9.771, 6.156], [3.148, 3.468, 6.509], [2.521, 4.906, 7.105], [4.23, 4.702, 9.702], [9.179, 2.966, 9.519], [5.742, 10.426, 12.823], [9.5, 4.608, 12.2], [9.851, 2.066, 12.506], [9.052, 8.499, 10.272], [1.474, 3.939, 12.47], [9.391, 7.142, 12.462], [4.769, 1.24, 12.792], [4.399, 2.02, 8.401], [7.486, 9.611, 6.348], [3.955, 1.911, 10.006], [3.267, 0.534, 12.813], [2.829, 0.747, 10.282], [7.998, 0.419, 11.59], [7.993, 0.663, 6.206], [10.472, 0.589, 6.591], [8.596, 8.468, 5.933], [6.684, 9.967, 11.584], [5.821, 4.722, 9.191], [9.773, 7.464, 6.489], [3.448, 8.718, 5.445], [9.188, 4.302, 8.619], [2.722, 10.219, 11.549], [3.411, 1.947, 7.104], [9.424, 5.75, 13.375], [0.634, 7.739, 5.6], [0.062, 3.426, 11.883], [2.069, 1.305, 7.762], [3.374, 8.748, 11.158], [2.016, 6.645, 12.298], [8.306, 7.574, 11.366], [1.807, 5.345, 13.318], [8.063, 2.851, 10.674], [2.666, 6.396, 6.397], [0.243, 10.16, 8.986], [7.453, 6.327, 10.723], [3.477, 3.433, 10.328], [0.402, 5.716, 14.093], [9.349, 5.873, 6.416], [5.964, 9.826, 10.116], [1.937, 7.972, 11.437], [1.094, 7.758, 10.085], [8.902, 1.745, 8.485], [5.041, 1.726, 11.211], [9.834, 4.478, 7.13], [4.599, 5.862, 10.838], [8.222, 1.98, 12.059], [0.126, 3.05, 10.294], [1.863, 9.152, 7.285], [10.144, 7.732, 8.066], [6.03, 9.548, 5.575], [9.42, 3.087, 6.325], [0.948, 4.583, 7.279], [9.185, 1.55, 6.884], [3.348, 5.159, 8.462], [6.028, 6.149, 9.995], [7.209, 9.273, 7.91], [2.166, 7.961, 6.171], [4.75, 2.286, 13.979], [10.394, 8.599, 9.381], [8.177, 5.687, 14.327], [1.078, 0.036, 7.646], [4.611, 9.432, 7.754], [5.838, 8.989, 8.708], [5.655, 7.423, 9.097], [8.802, 2.414, 19.594], [8.799, 5.931, 19.627], [1.895, 4.174, 25.26], [9.999, 4.291, 17.788], [8.553, 7.681, 21.399], [4.334, 0.664, 25.31], [10.005, 0.722, 19.883], [3.563, 9.566, 19.531], [1.93, 2.427, 23.304], [8.543, 0.647, 21.371], [1.894, 0.673, 25.257], [7.147, 7.668, 25.261], [3.312, 0.678, 21.517], [5.772, 4.168, 23.787], [0.523, 4.17, 23.785], [8.44, 5.917, 24.885], [6.034, 4.161, 21.672], [7.46, 2.412, 21.163], [3.305, 7.669, 21.235], [2.176, 5.912, 21.161], [6.022, 7.674, 21.551], [4.337, 4.166, 25.311], [5.771, 0.666, 23.788], [9.584, 0.669, 25.313], [4.86, 7.66, 17.751], [1.932, 9.418, 23.303], [0.787, 0.671, 21.59], [9.587, 4.168, 25.31], [3.569, 2.42, 19.641], [0.806, 7.67, 21.613], [9.903, 2.421, 23.495], [6.055, 5.825, 19.662], [8.54, 4.169, 21.383], [8.438, 9.416, 24.886], [9.908, 9.422, 23.497], [4.655, 2.416, 23.497], [7.418, 9.41, 21.161], [3.575, 5.782, 19.532], [7.182, 5.919, 23.302], [9.906, 5.919, 23.491], [10.086, 0.532, 17.79], [4.754, 4.119, 20.132], [10.083, 7.686, 17.799], [10.001, 4.119, 19.897], [8.437, 2.418, 24.888], [4.656, 9.415, 23.495], [7.183, 9.413, 23.304], [7.146, 4.17, 25.258], [1.896, 7.667, 25.254], [4.738, 0.721, 20.129], [1.932, 5.915, 23.298], [10.02, 7.661, 19.92], [0.788, 4.165, 21.594], [4.657, 5.916, 23.494], [0.52, 0.672, 23.787], [6.033, 0.665, 21.666], [0.837, 9.406, 19.673], [6.035, 2.42, 19.702], [2.184, 9.427, 21.172], [2.128, 2.422, 21.175], [9.588, 7.666, 25.307], [6.041, 9.508, 19.635], [0.523, 7.668, 23.782], [5.775, 7.666, 23.788], [3.187, 5.916, 24.883], [3.186, 2.418, 24.886], [4.336, 7.666, 25.311], [7.427, 5.928, 21.18], [3.188, 9.415, 24.885], [7.18, 2.417, 23.305], [7.143, 0.667, 25.258], [4.796, 7.665, 19.836], [4.48, 5.574, 17.116], [3.068, 5.071, 14.217], [6.819, 2.296, 15.538], [8.18, 5.773, 17.357], [2.986, 3.009, 15.6], [0.828, 5.926, 19.674], [3.313, 4.166, 21.506], [0.809, 2.421, 19.656], [6.663, 7.473, 15.013], [8.469, 9.41, 17.264], [7.285, 2.425, 13.227], [8.777, 9.4, 19.572], [1.402, 9.457, 17.36], [4.834, 9.792, 17.118], [1.204, 5.934, 17.248], [10.169, 10.296, 13.968], [10.15, 2.441, 16.473], [5.545, 4.672, 13.283]]}, "run_times": ["melt and quench of 2 cells with the learned potential PET-MAD, 64 runs (162 atoms): 2,665 to 5,609 s each on 4 vCPUs (AMD EPYC, Intel Xeon).", "r²SCAN relaxation, 119 runs (162 atoms): 107 to 829 s each on 16 vCPUs (AMD EPYC, Intel Xeon).", "HSE06 single point, 4 runs (162 atoms): 426 to 900 s each on 16 vCPUs (AMD EPYC, Intel Xeon)."]}